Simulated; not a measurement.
{"property": "capture of carriers at a defect's level", "host": "rutile SnO₂", "formula": "SnO2", "space_group": "P4_2/mnm", "defect": "Ni on a site of Sn", "symbol": "Ni_Sn", "level": "(0/-1)", "series": ["Capture at the levels of Ni_Sn in rutile SnO₂", "Capture at the (0/-1) level of Ni_Sn in rutile SnO₂, alone and with a neighbouring defect", "Capture at the (0/-1) level of defects on a site of Sn in rutile SnO₂", "Capture at the (0/-1) level of Ni on a cation's site, in several hosts"], "method": "Every value is calculated by DFT, and not measured, in our plane-wave PAW DFT code. Each is under its method's name: the screened hybrid HSE06; DD-r²SCAN, which is r²SCAN with a share of 1/ε∞ = 0.243 of unscreened exact exchange; the middle-range hybrid HISS; or plain r²SCAN, whose gap is too narrow. The cell has 120 sites, on r²SCAN's lattice, with one mean-value k-point and smooth cutoffs centred on 510 eV (HSE06 and HISS) and 540 eV (DD-r²SCAN and r²SCAN). Each charge's start came from a search of many sites, shapes and spins in r²SCAN and HSE06. HSE06 relaxed those starts. To find two states that a downhill path joins, one charge's structure is then given the other charge and relaxed. Each method relaxed both states at those spins, and followed each along the line through the minima, with closed shells kept unpolarised. Lower electronic states were searched for at both minima's structures, and not at the other points. The points take a looser SCF tolerance than the default, which moved a test's energy by under 0.2 meV. Where the carrier leaves its orbital on the defect, the difference of the two curves is extended as a straight line. Levels have Kumagai and Oba's correction (Phys. Rev. B 89, 195205), and count from that method's own band edges. The ions beyond the cell are added, as a second vibration that a point charge displaces, to the relaxation energies, Huang–Rhys factors, light, barriers and cross-sections. Cross-sections follow Alkauskas, Yan and Van de Walle (Phys. Rev. B 90, 075202), on each method's anharmonic curves. All take HSE06's electron–phonon coupling with the bands within 26 meV of the edge, uncorrected for the cell's charge, and a point charge's Sommerfeld factor at HSE06's harmonic mean mass. That analysis is by our own code. There is no spin–orbit coupling, dispersion term, vibrational entropy or narrowing of the gap by vibrations.", "lab_check": {"result": "This kind missed most of the marks that were set before it was compared with measurements. Only its levels passed. The figures are HSE06's, mostly for Si, Ge and GaN, and no gate oxide or silicon nitride was checked.", "levels": "Passed in HSE06 and DD-r²SCAN, and missed in the other two. 55 of 57 were found, and missed by 0.13 eV on average (10% of the gap), and by up to 0.67. DD-r²SCAN's missed by 0.13, HISS's by 0.18 and r²SCAN's by 0.28. Differences within a host missed by 0.14 eV, which is 90% of their mean size, though those over 0.2 eV had the right sign in 93% of pairs. The only three in oxides (Ga₂O₃ and ZnO) were all about 0.4 eV too shallow (34 to 71% of their depth). HSE06's gaps of GaN and AlN are 8% too narrow, and the other hybrids' 5 to 16% too wide. Oxides' gaps may be further off.", "relaxation_energies": "Missed. 20 were too large by 0.17 eV on average (53% of the measured mean), as an offset and not a factor, and the other hybrids' were larger still. In GaN about 0.07 eV of that comes from how the measured ones are defined. Changes within a host were good to 28%, and those over 0.1 eV had the right sign in 96% of pairs. Ten phonon energies were 37% too low, largely as they leave out the ions beyond the cell.", "light": "Missed. All 16 energies were too low, by 0.45 eV on average (17%; DD-r²SCAN's missed by 12% and HISS's by 11%) and by up to 1.3 in ZnO, though changes over 0.2 eV within a host all had the right sign. Ten widths in GaN were within 11% on average, but their order was unreliable.", "cross_sections": "Missed badly. 30 of 44 got a value. The 16 that release under three times their relaxation energy were off by a median factor of 10, and by up to 10⁵. The other 14 were off by a median factor of about 6,000, and by up to 10¹⁰ or more, nearly all too low, as were all 7 at attractive centres.", "barriers": "Missed. The cross-sections' own had a value for only 11, which missed by 0.02 eV on average, or as much as their size. Of the 16 classical barriers on the curves, 8 were under 0.1 eV, and the rest were 0.12 to 2.3 eV. So a high barrier or a small cross-section here doesn't show that the real capture is slow."}, "known_error": "A random sample, of 69 levels of 25 defects, was repeated in HSE06 in a cell about twice as large, at one k-point. In gaps over 2 eV the levels moved by 0.3% of the gap on average, the relaxation energies by 1.5% of their mean and the barriers by 5% of theirs. In narrower gaps those were 1.3%, 7% and 27%, the last mostly in a few cases. Cross-sections typically moved under twofold, but at worst by over 10⁵ (in Ge). By the later, fuller set of those repeats, about one in nine distances between the minima, and one in seven Huang–Rhys factors, moved by 10% or more. Searching 26 crossings in all coordinates changed their barriers by about 20% of their mean, and lowered 5 by over 0.1 eV. In a small cell, VASP's HSE06 repeated 172 sums of the two relaxation energies to 0.3% of their mean in the wider gaps, and to 0.5% in the narrower. In one more it ended in another electronic state, and was 55% higher. A barrier that rests on an extended curve is rough. Searching 47 defects again, with three times the random moves, found a state that was over 0.1 eV lower at 5 of their 154 stable charges (3%), all in oxides.", "definitions": "Q is the mass-weighted distance along the straight line from the higher charge's minimum (x = 0) to the lower's (x = 1). A charge's relaxation energy is its energy at the other's structure above its own minimum. Its phonon energy is from the cell's curvature along Q about that minimum, and its Huang–Rhys factor counts the phonons in its relaxation. A barrier on the curves is the least classical energy at which the two states meet, with the carrier at its band's edge. Tunnelling or a crossing off the line can make a real activation energy far lower, and a repulsive centre's field adds to it. Marcus's is (released − λ)²/4λ, for the mean relaxation energy λ, where the two are within twofold. A capture is inverted if it releases more than the final charge's relaxation energy. Light's energies are vertical ones, between the level and that band's edge. They're given where they lie in the gap and both charges keep the carrier on the defect, and don't show that it glows. A width is at half height, for a Gaussian. It takes one vibration along the line for all those in the cell, and so is narrower than they would give wherever soft and stiff ones both take part. A cross-section is for direct capture by many phonons alone, into one final structure, and is the coefficient over √(3kT/m), with the density-of-states mass. It leaves out capture through excited or hydrogen-like states, other vibrations, Auger capture and light, so a real one can be far larger. The carrier is taken to be in its band, though many oxides trap holes by themselves. A host's atom between the sites, with an empty site beside it, has sometimes just swung aside by about 1 Å, with its bonds whole. A small v is a vacancy.", "notes_with_values_in_HSE06_unless_they_name_another_method": ["Some of these results are doubtful; see the notes after them."], "band_gap_eV": {"HSE06": 2.86, "DD-r²SCAN": 3.99, "HISS": 4.05, "r²SCAN": 1.78}, "level_above_valence_band_eV": {"HSE06": 1.31, "DD-r²SCAN": 1.52, "HISS": 1.52, "r²SCAN": 1.08}, "distance_between_the_minima_u½Å": {"HSE06": 1.7, "DD-r²SCAN": 1.58, "HISS": 1.8, "r²SCAN": 1.42}, "longest_move_of_an_atom_Å": {"HSE06": 0.15, "DD-r²SCAN": 0.12, "HISS": 0.17, "r²SCAN": 0.1}, "part_of_each_relaxation_energy_from_ions_beyond_the_cell_eV": 0.28, "states": [{"charge": 0, "net_spin_μB": 0, "structure_in_HSE06": "One Ni lies on a 6-fold site of Sn, with 6 O at 1.92 to 1.93 Å.", "relaxation_energy_eV": {"HSE06": 0.86, "DD-r²SCAN": 0.94, "HISS": 0.98, "r²SCAN": 0.74}, "phonon_energy_meV": {"HSE06": 43, "DD-r²SCAN": 49, "HISS": 44, "r²SCAN": 45}, "Huang_Rhys_factor": {"HSE06": 17.0, "DD-r²SCAN": 17.0, "HISS": 19.0, "r²SCAN": 14.0}}, {"charge": -1, "net_spin_μB": 1, "structure_in_HSE06": "One Ni lies on a 6-fold site of Sn, with 6 O at 1.95 to 2.08 Å.", "relaxation_energy_eV": {"HSE06": 0.92, "DD-r²SCAN": 1.0, "HISS": 1.05, "r²SCAN": 0.79}, "phonon_energy_meV": {"HSE06": 42, "DD-r²SCAN": 48, "HISS": 44, "r²SCAN": 46}, "Huang_Rhys_factor": {"HSE06": 19.0, "DD-r²SCAN": 19.0, "HISS": 21.0, "r²SCAN": 15.0}}], "electron_capture": {"reaction": "Ni_Sn(0) + e⁻ → Ni_Sn(-1)", "centre": "neutral", "energy_released_eV": {"HSE06": 1.55, "DD-r²SCAN": 2.47, "HISS": 2.53, "r²SCAN": 0.7}, "barrier_rests_on_an_extended_curve_in": "HSE06, DD-r²SCAN and HISS", "barrier_on_the_curves_eV": {"r²SCAN": 0.0}, "Marcus's_barrier_eV": {"HSE06": 0.12, "DD-r²SCAN": 0.58, "HISS": 0.57, "r²SCAN": 0.0}, "emitted_light_eV": {"HSE06": 0.62, "DD-r²SCAN": 1.47, "HISS": 1.48}, "its_width_at_0_K_eV": {"DD-r²SCAN": 0.57, "HISS": 0.57}, "absorbed_light_that_frees_the_carrier_eV": {"HSE06": 2.41, "DD-r²SCAN": 3.41, "HISS": 3.51, "r²SCAN": 1.44}, "doubts_on_the_cross_section": "With the coupling at Ni_Sn(0) instead, HSE06 gives 3.6e-16 cm².", "direct_multiphonon_cross_section_at_300_K_cm²": {"HSE06": 2e-17, "DD-r²SCAN": 3.2e-21, "HISS": 5.7e-21, "r²SCAN": 1.3e-16}, "its_range_among_the_hybrids_in_decades": 3.8, "in_HSE06": {"coupling_eV_per_u½Å": 0.0088, "coupling_taken_at": "Ni_Sn(-1)", "Sommerfeld_factor_at_300_K": 1.0, "coefficient_at_300_K_cm³_per_s": 5e-10, "cross_section_cm²": {"150 K": 1.8e-17, "450 K": 2.6e-17}, "its_activation_energy_near_300_K_eV": 0.01}}, "hole_capture": {"reaction": "Ni_Sn(-1) + h⁺ → Ni_Sn(0)", "centre": "attractive", "energy_released_eV": {"HSE06": 1.31, "DD-r²SCAN": 1.52, "HISS": 1.52, "r²SCAN": 1.08}, "barrier_on_the_curves_eV": {"HSE06": 0.07, "HISS": 0.08, "r²SCAN": 0.04}, "Marcus's_barrier_eV": {"HSE06": 0.05, "DD-r²SCAN": 0.08, "HISS": 0.06, "r²SCAN": 0.03}, "emitted_light_eV": {"HSE06": 0.45, "DD-r²SCAN": 0.57, "HISS": 0.54, "r²SCAN": 0.34}, "absorbed_light_that_frees_the_carrier_eV": {"HSE06": 2.24, "DD-r²SCAN": 2.52, "HISS": 2.57}, "doubts_on_the_cross_section": "With the coupling at Ni_Sn(-1) instead, HSE06 gives 4.2e-17 cm². An attractive centre often captures much faster through its hydrogen-like states.", "direct_multiphonon_cross_section_at_300_K_cm²": {"HSE06": 1.1e-19, "DD-r²SCAN": 5e-20, "HISS": 7.8e-20, "r²SCAN": 1.4e-19}, "its_range_among_the_hybrids_in_decades": 0.3, "in_HSE06": {"coupling_eV_per_u½Å": 0.0001, "coupling_taken_at": "Ni_Sn(0)", "Sommerfeld_factor_at_300_K": 17.0, "coefficient_at_300_K_cm³_per_s": 1.1e-12, "cross_section_cm²": {"150 K": 1.7e-19, "450 K": 9.8e-20}, "its_activation_energy_near_300_K_eV": -0.01}}, "agreement_between_methods": {"the_level_lies": {"in the gap's lower half": "HSE06, DD-r²SCAN and HISS", "in the gap's upper half": "r²SCAN"}, "the_lower_barrier_on_the_curves_is": {"neither, within 0.05 eV or both too high": "HSE06 and r²SCAN", "the hole's": "DD-r²SCAN and HISS"}, "the_electron's_capture_is": {"inverted": "HSE06, DD-r²SCAN and HISS", "not inverted": "r²SCAN"}, "the_hole's_capture_is": {"inverted": "HSE06, DD-r²SCAN, HISS and r²SCAN"}, "range_of_λ_among_the_hybrids_as_percent_of_its_mean": 13}, "atoms_in_HSE06": {"orbital_that_takes_the_carrier": "By Löwdin's projections at x = 0.5 and one k-point, which can make like atoms differ, it has 49% on Ni1 (mostly d), 13% on O5 (mostly p) and 13% on O6 (mostly p), and 2% on the half of the atoms that is furthest from the defect.", "bonds_and_near_distances_that_change_most_Å_from_0_to_-1": ["O5–Ni1 1.928 → 2.081", "O6–Ni1 1.929 → 2.081", "Sn3–O6 2.096 → 2.012", "Sn4–O6 2.096 → 2.012", "Sn1–O5 2.096 → 2.012", "Sn2–O5 2.096 → 2.012"], "columns": "atom | place at x = 0, in Å from the defect's middle | move to x = 1, in Å | moments at x = 0 and 1, in μB | Bader charges likewise", "nearest_atoms": ["Ni1 | 0.00 0.00 0.00 | 0.00 0.00 0.00 | 0.00 0.96 | 1.65 1.58", "O1 | 0.87 -0.87 -1.47 | 0.01 -0.01 -0.03 | 0.00 -0.03 | -1.16 -1.21", "O2 | -0.87 0.87 -1.47 | -0.01 0.01 -0.03 | 0.00 -0.03 | -1.16 -1.22", "O3 | 0.87 -0.87 1.47 | 0.01 -0.01 0.03 | 0.00 -0.03 | -1.16 -1.22", "O4 | -0.87 0.87 1.47 | -0.01 0.01 0.03 | 0.00 -0.03 | -1.16 -1.21", "O5 | -1.36 -1.36 0.00 | -0.11 -0.10 0.00 | 0.00 0.06 | -1.16 -1.27", "O6 | 1.36 1.36 0.00 | 0.11 0.10 0.00 | 0.00 0.06 | -1.16 -1.27", "Sn1 | -2.33 -2.33 -1.59 | -0.03 -0.03 0.02 | 0.00 0.00 | 2.62 2.62", "Sn2 | -2.33 -2.33 1.59 | -0.03 -0.03 -0.02 | 0.00 0.00 | 2.62 2.62", "Sn3 | 2.33 2.33 -1.59 | 0.03 0.03 0.02 | 0.00 0.00 | 2.62 2.62", "Sn4 | 2.33 2.33 1.59 | 0.03 0.03 -0.02 | 0.00 0.00 | 2.62 2.62", "O7 | -3.26 -3.25 0.00 | -0.06 -0.06 0.00 | 0.00 0.01 | -1.31 -1.32"]}, "curves_in_HSE06": {"columns": "x | Q in u½Å | the cell's energy in eV above its own minimum, of Ni_Sn(0) | of Ni_Sn(-1). Brackets mark a point that the curve leaves out, as one charge's electrons are changing their state there or before it, and a dash one that wasn't obtained.", "points": ["-1.82 | -3.10 | 2.638 | –", "-1.39 | -2.36 | 1.429 | –", "-0.95 | -1.61 | 0.622 | –", "-0.48 | -0.82 | 0.152 | (1.230)", "0.00 | 0.00 | 0.000 | 0.642", "0.25 | 0.42 | 0.038 | 0.357", "0.50 | 0.85 | 0.151 | 0.157", "0.75 | 1.27 | 0.333 | 0.039", "1.00 | 1.70 | 0.583 | 0.000", "1.47 | 2.50 | 1.235 | 0.138", "1.99 | 3.38 | 2.201 | 0.599", "2.51 | 4.26 | 3.448 | 1.403", "3.05 | 5.18 | (4.984) | 2.605"]}, "host_crystal": {"primitive_cell_Å": ["0.0000 0.0000 3.2007", "4.7596 0.0000 0.0000", "0.0000 4.7596 0.0000"], "supercell_matrix": [[-2, 2, -1], [2, -1, -2], [-2, -2, 1]], "nearest_image_Å": 12.4, "means_over_directions_in_r²SCAN": {"optical_permittivity": 4.12, "static_permittivity": 11.2, "mean_longitudinal_optical_phonon_meV": 79}, "masses_of_one_band_and_valley_in_HSE06": {"electron": {"density_of_states": 0.23, "harmonic_mean": 0.23}, "hole": {"density_of_states": 1.4, "harmonic_mean": 1.4}}}, "notes_on_the_results": {"notes_with_values_in_HSE06_unless_they_name_another_method": ["At the other charge's structure Ni_Sn(0) has a lower electronic state than the one whose values are given: by 0.15 eV in DD-r²SCAN (net spin 0 μB) and 0.07 eV in HISS (net spin 0 μB).", "This Ni_Sn(-1) lies 0.04 eV above the lowest that was found at that charge, which has a net spin of 3 μB against this one's 1. The level between the two charges' lowest states is at 1.28 eV from the valence band's edge.", "At its own structure Ni_Sn(-1) has a lower electronic state than the one whose values are given: by 0.09 eV in DD-r²SCAN (net spin 3 μB).", "At the other charge's structure Ni_Sn(-1) has a lower electronic state than the one whose values are given: by 0.11 eV in DD-r²SCAN (net spin 3 μB).", "When the lowest Ni_Sn(-1) was given a hole, it relaxed to a state 0.56 eV above the lowest Ni_Sn(0), which has a net spin of 0 μB against this one's 2.", "One carrier changes the net spin by only 1 μB, so no single capture joins the two charges' lowest states."]}, "run_times": ["HSE06 relaxation and search for lower electronic states in our DFT code, 4 runs (120 atoms): 24 to 69 s each on one H100.", "HSE06 in our DFT code: both charges' relaxations, the points of both curves, and the searches for lower electronic states (120 atoms): 218 s on one H100.", "HSE06 relaxation of the perfect supercell, and band edges in the primitive cell, in our DFT code (120 atoms): 16 s on one H200.", "HSE06 electron–phonon couplings with the band edges in our DFT code (120 atoms): 129 s on one H100.", "DD-r²SCAN in our DFT code: both charges' relaxations, the points of both curves, and the searches for lower electronic states (120 atoms): 515 s on one H100.", "DD-r²SCAN relaxation of the perfect supercell, and band edges in the primitive cell, in our DFT code (120 atoms): 12 s on one H200.", "HISS in our DFT code: both charges' relaxations, the points of both curves, and the searches for lower electronic states (120 atoms): 287 s on one H100.", "HISS relaxation of the perfect supercell, and band edges in the primitive cell, in our DFT code (120 atoms): 22 s on one H200.", "r²SCAN in our DFT code: both charges' relaxations, the points of both curves, and the searches for lower electronic states (120 atoms): 812 s on 32 vCPUs (Intel Xeon 6975P-C).", "r²SCAN relaxation of the perfect supercell, and band edges in the primitive cell, in our DFT code (120 atoms): 14 s on 32 vCPUs (Intel Xeon)."]}